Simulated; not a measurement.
{"formula": "Cs2GaTiBr6", "space_group": "Immm", "property": "orbital make-up of the electronic states", "method": {"name": "r²SCAN+U+rVV10 (U = 1.4 eV on Ti), with Löwdin's projections of the states", "program": "our DFT code", "known_error": "In our tests on eleven compounds of Cr to Ni, VASP's U, which acts on other orbitals than our DFT code's, gave the d states 1 to 9 points more of the valence edge, in one made the lowest empty state another band's, and moved the d states' centre up by up to 0.4 eV and the anion's p down by up to 0.6 in the five where those were compared, while another choice of orbitals often changes a share by 10 to 60% of itself."}, "notes": ["Our DFT code projects the states on free atoms' orbitals, made orthogonal by Löwdin's method, and our own script averages over energy, so counts and shares are approximate.", "A shell's centre is the mean energy of the middle 80% of its filled states, over all its element's atoms, and its marks are the means around their 10% and 90% points. Its count includes its share of the bonds, so a formally empty shell has one too.", "Energies are from the valence-band top, and states are counted down to −17 eV. A shell may have gaps between its marks, so its centre is a mean and needn't be a level. Weight in a distant band can pull a mark far out, and the centre too.", "The U lowers the filled states of the shell that it acts on and raises the empty ones, so these figures depend on its size.", "The shares of the highest filled and the lowest empty state are means over any states that are degenerate with them. Those within 0.3 eV can differ, since a flatter band nearby can outweigh that state.", "The rest of the states lies in shells that aren't named, such as most elements' outer s, or in no orbital, as between the atoms. Most metals' empty p shells aren't projected on, so their neighbours' counts and shares take in part of that weight.", "The empty d shell of Cs isn't projected on, so the other atoms' shares take in part of that weight.", "These states are calculated without spin–orbit coupling, which would split Br 4p and Cs 5p.", "The remaining notes are on the crystal's structure and ground state.", "In our tests on five chlorides and bromides, the gap in r²SCAN with a U was up to 1.5 eV too narrow.", "r²SCAN+U+rVV10 can choose the wrong magnetic order, or give one to a crystal that really has none.", "A U can give moments to a compound with one d electron that really has none, as it does the metal SrVO₃, and VO₂, whose ions really pair.", "With a U, an order of the d orbitals can distort a crystal far more than it really does."], "caution": "The crystal's structure or ground state is in some doubt; see the notes after the results.", "values": {"filled_shells": {"Cs 5p": {"electrons_per_atom": 6.0, "centre_eV": -7.68, "lower_mark_eV": -7.7, "upper_mark_eV": -7.6}, "Ga 4s": {"electrons_per_atom": 1.9, "centre_eV": -3.01, "lower_mark_eV": -5.7, "upper_mark_eV": -0.3}, "Ga 4p": {"electrons_per_atom": 1.1, "centre_eV": null, "lower_mark_eV": null, "upper_mark_eV": -2.2}, "Ti 3d": {"electrons_per_atom": 2.5, "centre_eV": -1.99, "lower_mark_eV": null, "upper_mark_eV": -0.1}, "Br 4p": {"electrons_per_atom": 5.5, "centre_eV": -2.4, "lower_mark_eV": -3.9, "upper_mark_eV": -1.3}}, "shares_within_0.3_eV_of_the_valence_band_top_percent": {"Ti 3d": 48, "Br 4p": 32, "Ga 4s": 17, "the rest": 3}, "shares_within_0.3_eV_of_the_conduction_band_bottom_percent": {"Ti 3d": 86, "Br 4p": 10, "Ga 4p": 1, "the rest": 3}, "shares_of_the_highest_filled_state_percent": {"Ti 3d": 72, "Br 4p": 27, "the rest": 1}, "shares_of_the_lowest_empty_state_percent": {"Ti 3d": 84, "Br 4p": 10, "Ga 4p": 3, "the rest": 3}}, "structure": {"cell": {"a": 7.78, "b": 7.827, "c": 11.083}, "sites": [["Cs", "4i", 0, 0, 0.2506], ["Ga", "2b", 0, 0.5, 0.5], ["Ti", "2d", 0.5, 0, 0.5], ["Br", "4j", 0.5, 0, 0.2642], ["Br", "8n", 0.2336, 0.2645, 0]], "relaxed_in": "r²SCAN+U+rVV10 (U = 1.4 eV on Ti)", "starting_structure": "a calculated one from the Alexandria database"}, "ground_state": {"method": "r²SCAN+U+rVV10", "program": "our DFT code", "energy_above_hull_meV_per_atom": 54, "magnetic_order": "antiferromagnetic"}, "notes_on_the_results": {"notes": ["Part of Ga 4p lies far down, among the s bands, which pull its lower mark down to −14.7 eV, and can pull its centre too, which comes out at −5.82 eV, so neither is given as a value.", "Part of Ti 3d lies far down, among the s bands, which pull its lower mark down to −5.6 eV, so that isn't given as a value.", "The highest energy at which Cs 5p holds most of the states is −7.58 eV, and the next band begins 1.55 eV above that.", "The remaining notes are on the crystal's structure and ground state.", "The crystal's structure is within 0.1 Å of space group Fm-3m.", "The crystal's relaxation began in space group Fm-3m with 10 atoms in the primitive cell, and didn't keep that symmetry.", "The spins lie 7.8 Å or more apart and hardly couple, so they would be paramagnetic at all but the lowest temperatures.", "The electrons with a U may settle in several states, and this is the lowest that a search found in this cell."]}, "run_times": {"this_property": ["Our DFT code, r²SCAN+U+rVV10 single point with density of states (20 atoms, 4×4×4 k-mesh, 9×9×9 k-mesh for the density of states, spin-polarised): 4.4 min on 16 vCPUs (Intel Xeon)."]}}